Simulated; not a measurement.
{"formula": "InGaAl2Br8", "space_group": "P-3m1", "property": "effective masses", "method": {"name": "r²SCAN+rVV10 without spin–orbit coupling or phonons, as the bare bands' conductivity masses, averaged over each edge's carriers at 300 K", "program": "The DFT code and BoltzTraP2 26.3.1", "known_error": "We have no test on bands as narrow as its holes', whose masses depend strongly on the functional, and whose real carriers often hop as small polarons, while in our tests the electrons' masses of 12 semiconductors were 8% off HSE06's."}, "notes": ["A carrier's mass is the harmonic mean over directions.", "The distance to the next band is the least at one k-point, among the states within 0.1 eV of the edge.", "Spin–orbit coupling on its heavy atoms can change the masses markedly.", "The remaining notes are on the crystal's structure and ground state.", "The gap of a halide in r²SCAN+rVV10 is typically 25 to 35% too narrow, by our tests."], "structure": {"cell": {"a": 7.52, "c": 9.47}, "sites": [["In", "1a", 0, 0, 0], ["Ga", "1b", 0, 0, 0.5], ["Al", "2d", "1/3", "2/3", 0.1821], ["Br", "2d", "1/3", "2/3", 0.942], ["Br", "6i", 0.1673, 0.8327, 0.271]], "relaxed_in": "r²SCAN+rVV10", "starting_structure": "a calculated one from the Alexandria database"}, "values": {"electron_mass_mₑ": 0.53, "electron_masses_by_direction_mₑ": {"in the ab plane": 0.36, "along c": 8.9}, "electron_density_of_states_mass_mₑ": 0.83, "effective_density_of_conduction_states_at_300_K_per_cm3": 1.9e+19, "conduction_bottom_at": "Γ", "distance_to_the_next_conduction_band_eV": 0.75, "hole_mass_mₑ": 4.4, "hole_masses_by_direction_mₑ": {"in the ab plane": 3.5, "along c": 8.9}, "hole_density_of_states_mass_mₑ": 6.1, "effective_density_of_valence_states_at_300_K_per_cm3": 3.8e+20, "valence_top_at": "K", "distance_to_the_next_valence_band_eV": 0.46}, "ground_state": {"method": "r²SCAN+rVV10", "program": "dft", "energy_above_hull_meV_per_atom": 75, "magnetic_order": "none"}, "run_times": {"this_property": ["r²SCAN+rVV10 single point with band energies, 2 runs (12 atoms, 18 k-points): 11 s (bands at 13 k-points) and 12 s (bands at 24 k-points) on 4 vCPUs (Intel Xeon).", "r²SCAN+rVV10 single point with band energies, 4 runs (12 atoms, 18 k-points): from 9 s (bands at 146 k-points) to 22 s (bands at 320 k-points) on 16 vCPUs, summing to 55 s.", "BoltzTraP2, band interpolation and Boltzmann transport (12 atoms, 2 bands, 248 irreducible k-points): 5 s on 4 vCPUs (AMD EPYC).", "Together these used 17 vCPU-minutes."]}}